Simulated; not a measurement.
{"formula": "Rb2CaP4O12", "space_group": "I-4", "property": "relaxed structure and formation energy", "method": {"name": "r²SCAN", "program": "dft", "known_error": "On oxides and halides in our tests, it missed measured formation enthalpies by 0.07 eV per atom and volumes by 1% on average. Its competing phases and elements may have used any of our builds. Put on one zero, their energies agreed within 0.13 meV per atom in nine of ten, but about one magnetic run in fifty ended in another state."}, "notes": ["A learned potential took the relaxation's first steps, and DFT finished it. No distortion of lower symmetry was looked for, except any that an order of spins or orbitals brings, so the crystal may be unstable against one.", "The hull is built from a list of measured and predicted phases of these elements, in the same method. Most of those were relaxed by a learned potential and then loosely by DFT, which in a few left the potential's cell as it was.", "A label such as O1 counts that element's sites, in the structure's order.", "The formation energy is relative to bcc Rb, fcc Ca, black P (measured enthalpies usually start from red P or else from white P, which lies higher) and O₂ molecules.", "Our list of phases has no other structure of this formula, so none was compared.", "The gap in r²SCAN is typically 20 to 30% too narrow, by our tests."], "structure": {"cell": {"a": 7.516, "c": 10.028}, "sites": [["Rb", "4e", 0, 0, 0.1715], ["Ca", "2c", 0, 0.5, 0.25], ["P", "8g", 0.1624, 0.2109, 0.5311], ["O", "8g", 0.046, 0.8102, 0.5704], ["O", "8g", 0.1228, 0.6883, 0.0457], ["O", "8g", 0.1771, 0.7381, 0.3428]], "relaxed_in": "r²SCAN", "before_relaxation": {"source": "a guess, made by putting other elements into another crystal's structure, and relaxing or resizing it with learned potentials", "space_group": "I-4", "cell": {"a": 7.566, "c": 10.091}, "sites": [["Rb", "4e", 0, 0, 0.1732], ["Ca", "2c", 0, 0.5, 0.25], ["P", "8g", 0.1658, 0.2079, 0.5285], ["O", "8g", 0.041, 0.8103, 0.5703], ["O", "8g", 0.129, 0.6912, 0.0506], ["O", "8g", 0.1767, 0.7333, 0.3467]]}}, "values": {"formation_energy_eV_per_atom": -2.582, "energy_above_hull_meV_per_atom": 1, "cohesive_energy_eV_per_atom": 5.28, "band_gap_eV": 6.54, "gap_is_direct": false, "least_direct_gap_eV": 6.61, "density_g_per_cm3": 3.09, "volume_Å3_per_atom": 14.91, "magnetic_order": "none", "dimensions_of_bonding": 3, "is_polar": false, "nearest_neighbours_Å": {"P–O": 1.48, "Ca–O": 2.42, "Rb–O": 2.82}, "neighbours": {"Rb": "10 O at 2.82 to 3.33 Å", "Ca": "8 O (4 at 2.42 and 4 at 2.66 Å) [CaO₈ triangular dodecahedron]", "P": "4 O (1 at 1.48, 1 at 1.49 and 2 at 1.62 Å)", "O1": "2 P at 1.62 Å (127° apart) and 1 Rb at 2.98 Å", "O2": "1 P at 1.48 Å, 1 Ca at 2.66 Å and 2 Rb at 2.82 and 3.33 Å", "O3": "1 P at 1.49 Å, 1 Ca at 2.42 Å and 2 Rb at 2.93 and 3.02 Å"}, "shortest_distances_of_other_pairs_Å": {"Rb–Rb": 3.44, "Rb–P": 3.59, "Rb–Ca": 3.84}, "lowest_mixture_of_other_formulas": [{"formula": "RbCaP3O9", "space_group": "P-6c2", "share_of_atoms": 0.737, "formation_energy_eV_per_atom": -2.631, "structure_is_by_analogy": true}, {"formula": "RbPO3", "space_group": "P2_1/c", "share_of_atoms": 0.263, "formation_energy_eV_per_atom": -2.446, "structure_is_from": "the Materials Project"}], "energy_above_that_mixture_meV_per_atom": 1}, "notes_on_the_results": {"notes": ["Through its 8 O, Ca shares corners with 8 P. Through its 4 O, P shares corners with 2 Ca and 2 P (P–O–P 127°). That count leaves out Rb.", "The relaxed crystal is itself among the listed phases, one built by analogy with a form of Rb₂SrP₄O₁₂.", "No moments survive from a start with parallel spins.", "The band gap is indirect, from the zone-boundary point k = (0.5, 0.5, 0.5) to Γ. The least direct gap lies at Γ. Here k is in the reciprocal axes of the conventional cell."]}, "run_times": {"relaxation_and_ground_state": ["The learned potential PET-MAD, first guess at the structure, which DFT may not use (19 atoms): 16 s on 4 vCPUs (Intel Xeon).", "r²SCAN single point, 2 runs (19 atoms): 16 s (5×5×5 k-mesh) and 30 s (45 k-points, spin-polarised) on 4 vCPUs (Intel Xeon).", "r²SCAN relaxation (19 atoms, 45 k-points, 7 steps): 13 s on 16 vCPUs (Intel Xeon).", "r²SCAN single point with band energies (19 atoms, 45 k-points, bands at 45 k-points): 18 s on 16 vCPUs (Intel Xeon).", "r²SCAN single point with band energies (19 atoms, 45 k-points, bands at 22 k-points): 28 s on 4 vCPUs (Intel Xeon).", "Together these used 14 vCPU-minutes."]}}